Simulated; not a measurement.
{"formula": "SrCaTi2Ge2O10", "space_group": "P2_1", "property": "band gap", "method": {"name": "HSE06, without phonons or spin–orbit coupling, but for the values that name the coupling", "program": "dft"}, "notes": ["HSE06's band edges were sought on its k-mesh, at points where the ground state's bands lie at or near their edges, and where its own levels pointed to a narrower gap. So a place that symmetry doesn't fix is usually taken from those bands, and is only rough.", "Coordinates of k are in the reciprocal axes of the conventional cell."], "values": {"band_gap_eV": 4.53, "gap_type": "indirect", "valence_top_at": "near k = (0.42, 0, −0.38)", "conduction_bottom_at": "Γ", "least_direct_gap_eV": 4.65, "least_direct_gap_at": "Γ", "band_gap_with_spin_orbit_eV": 4.52}, "structure": {"cell": {"a": 6.735, "b": 8.977, "c": 7.19, "beta": 113.66}, "sites": [["Sr", "2a", 0.248, 0, 0.0056], ["Ca", "2a", 0.2493, 0.3458, 0.5018], ["Ti", "2a", 0.2441, 0.6729, 0.7568], ["Ti", "2a", 0.2561, 0.6686, 0.2636], ["Ge", "2a", 0.2511, 0.356, 0.001], ["Ge", "2a", 0.2507, 0.9876, 0.5023], ["O", "2a", 0.05, 0.2383, 0.8344], ["O", "2a", 0.0655, 0.1117, 0.3301], ["O", "2a", 0.1388, 0.8773, 0.6378], ["O", "2a", 0.1596, 0.4618, 0.1558], ["O", "2a", 0.25, 0.604, 0.5], ["O", "2a", 0.2499, 0.7288, 0.9998], ["O", "2a", 0.3424, 0.4627, 0.8467], ["O", "2a", 0.3625, 0.876, 0.3674], ["O", "2a", 0.4363, 0.1136, 0.6704], ["O", "2a", 0.4502, 0.2372, 0.167]], "relaxed_in": "r²SCAN", "starting_structure": "a calculated one from the Materials Project"}, "ground_state": {"method": "r²SCAN", "program": "dft", "energy_above_hull_meV_per_atom": 0, "band_gap_eV": 3.32, "magnetic_order": "none"}, "notes_on_the_results": {"notes": ["The gap with spin–orbit coupling is HSE06's, less the 0.01 eV that the coupling takes from the gap in r²SCAN on this structure."], "on_the_method": {"known_error": "In our tests on 35 oxides of early transition metals to which it gave over 4 eV, HSE06's gap was always wider than the measured one, mostly an edge of absorption, by 1.0 eV on average."}}, "run_times": {"this_property": ["HSE06 single point with band energies (32 atoms, 20 k-points, bands at 7 k-points): 52 s on 16 vCPUs (AMD EPYC).", "r²SCAN+SOC single point with band energies (32 atoms, 24 k-points, with a search for the band edges over many further k-points): 2.5 min on 16 vCPUs (AMD EPYC).", "Together these used 53 vCPU-minutes.", "Of these, the runs added for a study of the band edges with spin–orbit coupling (methods run: r²SCAN+SOC) used 39 vCPU-minutes.", "A calculation may also rest on runs that weren't added for it."]}}